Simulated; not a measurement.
{"formula": "Ti2V3Al2", "space_group": "C2/m", "property": "magnetocrystalline anisotropy and orbital moments", "method": {"name": "r²SCAN with spin–orbit coupling, in the projected form, by second variation, summed by tetrahedra, without the spins' canting", "program": "dft", "known_error": "On 20 ferromagnetic metals in our tests, given their measured structures and orders, it had the measured easy direction for 16 and the anisotropy constant within a factor of two for 10, but another order can reverse its sign. r²SCAN has no unique form for spins that can tilt. On 60 random magnets with small cells, in the DFT code but with smearing, older PAW data and coarser k-meshes, the spin–orbit part in its multicollinear form, which we trust less, differed from the projected form's by a median of 21%, and had the other sign for 6."}, "notes": ["In the calculated order, spins are opposed in all of the V1–V2 pairs at 2.54 Å and in none of the V2–V2 pairs at 2.60 Å. An element's sites are numbered as they come in the structure. The real crystal's pattern can be another.", "The anisotropy is for 0 K, and includes the dipolar energy. We haven't tested the orbital moments against measurements.", "The remaining notes are on the crystal's structure and ground state.", "r²SCAN can give a metal moments that are too large, or that the real one lacks, and can choose the wrong order.", "r²SCAN's large moments on V made several metals' volumes over 5% too large in our tests."], "structure": {"cell": {"a": 9.263, "b": 4.384, "c": 5.316, "beta": 92.38}, "sites": [["Ti", "4i", 0.2799, 0, 0.1652], ["V", "2a", 0, 0, 0], ["V", "4i", 0.1322, 0, 0.5912], ["Al", "4i", 0.4211, 0, 0.713]], "relaxed_in": "r²SCAN", "starting_structure": "a calculated one from the Alexandria database"}, "values": {"anisotropy_constant_MJ_per_m3": 0.065, "anisotropy_energy_meV_per_magnetic_atom": 0.015, "easy_axis": "b", "hard_axis": "[−0.27 0 1]", "direction_is_clear_of_the_k_point_error": true, "orbital_moments_μB": {"spins along b": {"Ti": -0.005, "V1": -0.019, "V2": -0.018}, "spins along [1 0 0.89]": {"Ti": -0.004, "V1": -0.017, "V2": -0.016}}}, "ground_state": {"method": "r²SCAN", "program": "dft", "energy_above_hull_meV_per_atom": 43, "magnetic_order": "antiferromagnetic"}, "notes_on_the_results": {"notes": ["Spin–orbit coupling is added to the collinear state by second variation. In r²SCAN the spin moments within atomic spheres are Ti ±0.42, V1 ±1.73, V2 ±1.77 μB. The magnetic atoms are taken to be those of V1 and V2.", "The easiest direction is b. Spins along [1 0 0.89] cost 0.0146 meV per magnetic atom more, and along [−0.27 0 1], the hardest, 0.0681. The barrier between the first two is K = 0.065 MJ/m³, to within about 0.004 from the k-points and how they are summed.", "In meV per magnetic atom, the energy along [1 0 0.89] less that along b is made of +0.0211 from spin–orbit coupling in second variation with smearing, +0.0018 from removing the smearing and −0.0084 from the dipolar fields between the atoms (without a sample's shape). Half the change in each element's spin–orbit energy is Ti −0.0029, V +0.0232, Al +0.0009. That splits what two elements cause together equally between them, and would add up to the first part if second order were exact.", "Orbital moments are means over a site's atoms, projected on orthogonalised (Löwdin) atomic orbitals, in second variation, and positive where parallel to the atom's spin.", "The dipolar part is summed over the spin density of the run without spin–orbit coupling. It leaves out each atom's field on itself, taking an atom to be all the points that lie nearest to it. With touching spheres as the atoms, it would be −0.0088 meV per magnetic atom, in place of −0.0084.", "In its projected form, r²SCAN sees the spin density only along the direction that is being tested, so a tilt of the spins away from that direction has no exchange field. Symmetry lets the spins cant when they lie along some of these directions. The projected form leaves out the energy of that canting, which can exceed the whole anisotropy, and reverse its sign.", "The finest k-mesh has 1,536 points. The directions' energies are summed on it by tetrahedra, which have no smearing but converge more slowly with the k-mesh. The density, the spin and orbital moments and the elements' shares have a Gaussian smearing of 0.1 eV. The PAW data and the cutoff, of 429 eV, are the defaults of the DFT code."]}, "run_times": {"this_property": ["r²SCAN single point (14 atoms, 192 k-points, spin-polarised): 22 s on 8 vCPUs (Intel Xeon).", "NumPy and SciPy, dipolar sum over the spin density: 4 s on 8 vCPUs (Intel Xeon).", "r²SCAN single point with force-theorem magnetic anisotropy, continued from the converged state (14 atoms, 192 k-points, 1,536-point k-mesh for the non-self-consistent bands, spin-polarised): 3.6 min on 8 vCPUs (Intel Xeon).", "Together these used 32 vCPU-minutes."]}}